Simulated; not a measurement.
{"material": "amorphous Mg₀.₈Ti₀.₂O₀.₈₇N₀.₂₂ on GaSb", "family": "amorphous insulators on silicon, germanium and other cubic channels", "design": {"channel": "GaSb", "host": "Mg", "guest": "Ti", "share": 0.2, "nitrogen": 0.2}, "what": "one periodic stack of amorphous Mg₀.₈Ti₀.₂O₀.₈₇N₀.₂₂ and GaSb(001), with two interfaces", "formula": "Ga48Mg73Ti18N22O88Sb40", "method": "A stack is periodic, with two abrupt interfaces on GaSb(001), and has no native oxide, interlayer, hydrogen or fixed charge. Both of the channel's faces end in Ga. The insulator has just enough extra anions to take the electrons of the faces' cut bonds. The insulator was melted and quenched between the faces by the learned potential PET-MAD, with every mass set to 25 u, under restraints that keep the channel whole, its back bonds free of anions, the anions apart and the film unpolarised. Then r²SCAN relaxed it for up to about eight steps at one k-point, with the channel's inner planes held, and lined up the two sides by the potentials at their atoms. The insulator's edges are medians over 6 cells of the glass alone, which PET-MAD quenched and r²SCAN relaxed. They are from PBE0 with 1/ε∞ of exact exchange, in one snapshot of PET-MAD's zero-point and 300 K vibrations. The channel's edges are HSE06's at r²SCAN's lattice, with the valence edge raised as spin–orbit coupling raises r²SCAN's. The code is our DFT code, but for the channel's lattice and spin–orbit shift and the glass's ε∞, which are VASP's.", "check_against_measurements": {"summary": "This method failed its check, against internal photoemission from one group on 12 channels and photoemission from seven groups on silicon. Between channels, a change in the insulator's conduction edge over the channel's valence edge was 0.68 eV off (root mean square), where 0.5 was allowed and predicting no change gives 0.70. A change of insulator was 0.69 eV off for electrons, against 0.64, and 0.87 for holes, against 0.92. Without silica, both were about twice as far off as predicting no change. Against internal photoemission, the conduction edges of insulators other than silica lay 0.5 eV too low on silicon, on average, and 0.5 eV too high on germanium. Barriers for holes were 0.7 eV too high on average, and Al₂O₃'s and HfO₂'s on silicon 0.9 to 2.3 eV too high. Nine of the alloy channels weren't compared, SiGe among them. The channel's gap, which the barrier for electrons subtracts, is unchecked, as are the density, the permittivity and the bonds.", "properties": {}}, "caveats": ["The potential feels no long-range field, and it sets where the ions near the interface end up, and so the interface's dipole. Melting eight pairs again in r²SCAN moved their mean barriers by up to 0.7 eV, and the standard errors leave that out.", "A stack has a gap if r²SCAN gives it over 0.3 eV at its one k-point. The others are averaged in, and the mean is unsound if they are the majority.", "By our own rule, a cell is partly crystallised if its cations' strongest Bragg peak is over half a perfect crystal's. Glassy ones have 0.15 to 0.4 of it, and some lie between.", "The hybrid's gaps of these glasses can miss those of real films by about 2 eV either way. Silica's is 9.9 eV against a measured 8.9 (Afanas'ev and Stesmans, 2000)."], "this_stack": {"electron_barrier_ev": 1.754, "hole_barrier_ev": 2.543, "r2scan_gap_at_one_k_point_ev": 1.037}, "mean_of_all_stacks": {"electron_barrier_ev": 1.686, "hole_barrier_ev": 2.619, "percent_with_a_gap": 100.0}, "partly_crystallised": false, "strongest_bragg_peak_of_the_cations": 0.182, "mean_atom_of_the_channel_faces": {"bonds_to_insulator_anions": 1.938, "bonds_to_insulator_cations": 0.562, "bonds_along_the_face": 0.0, "share_with_under_four_bonds": 0.062}, "largest_force_left_ev_angstrom": 0.512, "quench_ps": 13.8, "structure_from_learned_potential": {"lattice_angstrom": [[12.272, 0.0, 0.0], [0.0, 12.272, 0.0], [0.0, 0.0, 34.183]], "sites_fractional": [["Ga", 0.0587, 0.0122, 0.452], ["Ga", 0.2045, 0.252, 0.4596], ["Ga", 0.0353, 0.539, 0.4561], ["Ga", 0.2332, 0.7084, 0.4594], ["Ga", 0.5304, 0.025, 0.4504], ["Ga", 0.7148, 0.2406, 0.4504], ["Ga", 0.5411, 0.5263, 0.4469], ["Ga", 0.7299, 0.7437, 0.4498], ["Sb", 0.1206, 0.3857, 0.407], ["Sb", 0.3699, 0.1376, 0.4128], ["Sb", 0.1456, 0.864, 0.4076], ["Sb", 0.3787, 0.6244, 0.4073], ["Sb", 0.6266, 0.3768, 0.3998], ["Sb", 0.8787, 0.1248, 0.4111], ["Sb", 0.6219, 0.8776, 0.404], ["Sb", 0.885, 0.6391, 0.4071], ["Ga", 0.9974, 0.2527, 0.3621], ["Ga", 0.2591, 0.0056, 0.3625], ["Ga", 0.0052, 0.7569, 0.3599], ["Ga", 0.2525, 0.4992, 0.3606], ["Ga", 0.4924, 0.2454, 0.3601], ["Ga", 0.7546, 0.0042, 0.3612], ["Ga", 0.4965, 0.7509, 0.3593], ["Ga", 0.7607, 0.5088, 0.3597], ["Sb", 0.125, 0.125, 0.3141], ["Sb", 0.375, 0.375, 0.3141], ["Sb", 0.125, 0.625, 0.3141], ["Sb", 0.375, 0.875, 0.3141], ["Sb", 0.625, 0.125, 0.3141], ["Sb", 0.875, 0.375, 0.3141], ["Sb", 0.625, 0.625, 0.3141], ["Sb", 0.875, 0.875, 0.3141], ["Ga", 0.0, 0.0, 0.2693], ["Ga", 0.25, 0.25, 0.2693], ["Ga", 0.0, 0.5, 0.2693], ["Ga", 0.25, 0.75, 0.2693], ["Ga", 0.5, 0.0, 0.2693], ["Ga", 0.75, 0.25, 0.2693], ["Ga", 0.5, 0.5, 0.2693], ["Ga", 0.75, 0.75, 0.2693], ["Sb", 0.125, 0.375, 0.2244], ["Sb", 0.375, 0.125, 0.2244], ["Sb", 0.125, 0.875, 0.2244], ["Sb", 0.375, 0.625, 0.2244], ["Sb", 0.625, 0.375, 0.2244], ["Sb", 0.875, 0.125, 0.2244], ["Sb", 0.625, 0.875, 0.2244], ["Sb", 0.875, 0.625, 0.2244], ["Ga", 0.0, 0.25, 0.1795], ["Ga", 0.25, 0.0, 0.1795], ["Ga", 0.0, 0.75, 0.1795], ["Ga", 0.25, 0.5, 0.1795], ["Ga", 0.5, 0.25, 0.1795], ["Ga", 0.75, 0.0, 0.1795], ["Ga", 0.5, 0.75, 0.1795], ["Ga", 0.75, 0.5, 0.1795], ["Sb", 0.125, 0.125, 0.1346], ["Sb", 0.375, 0.375, 0.1346], ["Sb", 0.125, 0.625, 0.1346], ["Sb", 0.375, 0.875, 0.1346], ["Sb", 0.625, 0.125, 0.1346], ["Sb", 0.875, 0.375, 0.1346], ["Sb", 0.625, 0.625, 0.1346], ["Sb", 0.875, 0.875, 0.1346], ["Ga", 0.003, 0.9971, 0.0896], ["Ga", 0.2472, 0.254, 0.0913], ["Ga", 0.0039, 0.4925, 0.0876], ["Ga", 0.2603, 0.7419, 0.0893], ["Ga", 0.5059, 0.9951, 0.089], ["Ga", 0.748, 0.2548, 0.0871], ["Ga", 0.5064, 0.4942, 0.0869], ["Ga", 0.7476, 0.7538, 0.0896], ["Sb", 0.1408, 0.3771, 0.0408], ["Sb", 0.3911, 0.143, 0.0498], ["Sb", 0.1445, 0.8788, 0.0474], ["Sb", 0.3912, 0.6268, 0.0391], ["Sb", 0.6446, 0.3937, 0.0374], ["Sb", 0.8797, 0.1232, 0.0432], ["Sb", 0.6266, 0.8689, 0.0404], ["Sb", 0.8814, 0.6367, 0.0461], ["Ga", 0.0652, 0.1923, 0.0094], ["Ga", 0.2616, 0.0262, 0.007], ["Ga", 0.0227, 0.7502, 0.0034], ["Ga", 0.2487, 0.5576, 0.987], ["Ga", 0.49, 0.2866, 0.9997], ["Ga", 0.7475, 0.0041, 0.9977], ["Ga", 0.5468, 0.7151, 0.9877], ["Ga", 0.7705, 0.556, 0.987], ["Mg", 0.6803, 0.6617, 0.6523], ["Ti", 0.3157, 0.4904, 0.6066], ["O", 0.0513, 0.043, 0.9089], ["Ti", 0.275, 0.8098, 0.8555], ["O", 0.9237, 0.6693, 0.7355], ["Mg", 0.2228, 0.177, 0.8415], ["Mg", 0.9572, 0.1447, 0.4981], ["O", 0.692, 0.4149, 0.8921], ["O", 0.6359, 0.9016, 0.5876], ["O", 0.4225, 0.8452, 0.8593], ["Mg", 0.8341, 0.1155, 0.6743], ["O", 0.9514, 0.0355, 0.8344], ["O", 0.9528, 0.4594, 0.8651], ["O", 0.6847, 0.4939, 0.6548], ["N", 0.1262, 0.63, 0.4887], ["Mg", 0.6048, 0.3946, 0.5278], ["N", 0.4704, 0.9439, 0.6706], ["Mg", 0.5546, 0.1728, 0.724], ["Mg", 0.8872, 0.3423, 0.6517], ["Ti", 0.8037, 0.9872, 0.605], ["Mg", 0.5435, 0.4246, 0.6477], ["N", 0.378, 0.2345, 0.8237], ["N", 0.6601, 0.6367, 0.963], ["Mg", 0.2868, 0.3129, 0.9271], ["Ti", 0.4427, 0.9643, 0.7232], ["Mg", 0.7252, 0.0266, 0.9198], ["Mg", 0.5438, 0.6825, 0.7337], ["O", 0.8244, 0.5707, 0.8157], ["O", 0.0015, 0.4303, 0.7742], ["Mg", 0.5442, 0.1416, 0.5207], ["Mg", 0.7791, 0.1603, 0.5599], ["Mg", 0.0303, 0.022, 0.6345], ["O", 0.7029, 0.8633, 0.9038], ["O", 0.2952, 0.6331, 0.9399], ["Mg", 0.6599, 0.9254, 0.5278], ["O", 0.7979, 0.9952, 0.5486], ["Mg", 0.0376, 0.519, 0.9535], ["Mg", 0.7702, 0.4889, 0.48], ["Mg", 0.9678, 0.6287, 0.8627], ["O", 0.8833, 0.1167, 0.7664], ["Mg", 0.2816, 0.5619, 0.6907], ["Mg", 0.0739, 0.7447, 0.7388], ["Mg", 0.8693, 0.8217, 0.9137], ["O", 0.711, 0.0181, 0.6497], ["O", 0.1521, 0.9015, 0.8386], ["Ti", 0.5411, 0.7844, 0.5863], ["O", 0.8286, 0.7226, 0.6683], ["O", 0.5922, 0.0133, 0.7329], ["N", 0.1916, 0.5252, 0.6348], ["Mg", 0.6778, 0.3992, 0.708], ["O", 0.8072, 0.6628, 0.8989], ["Mg", 0.0255, 0.4843, 0.6151], ["O", 0.9947, 0.6353, 0.6209], ["N", 0.4808, 0.8275, 0.7611], ["O", 0.1137, 0.6384, 0.9846], ["Mg", 0.382, 0.8922, 0.5225], ["O", 0.1838, 0.1175, 0.787], ["Mg", 0.4923, 0.095, 0.9518], ["O", 0.9038, 0.2372, 0.5387], ["N", 0.7964, 0.8858, 0.7293], ["O", 0.2692, 0.2316, 0.6608], ["O", 0.013, 0.8173, 0.9524], ["O", 0.5076, 0.0158, 0.9013], ["Mg", 0.5878, 0.5091, 0.8602], ["Mg", 0.3224, 0.202, 0.7672], ["Mg", 0.8915, 0.8698, 0.5219], ["O", 0.9456, 0.4688, 0.678], ["N", 0.8852, 0.1144, 0.6133], ["O", 0.2059, 0.4062, 0.7016], ["Mg", 0.7782, 0.2447, 0.7644], ["Ti", 0.0285, 0.8287, 0.8215], ["N", 0.4459, 0.2669, 0.9494], ["Mg", 0.9979, 0.6005, 0.532], ["Mg", 0.5826, 0.9155, 0.8639], ["Mg", 0.7343, 0.6716, 0.5371], ["Mg", 0.8248, 0.4944, 0.9026], ["N", 0.5763, 0.2323, 0.8651], ["O", 0.625, 0.14, 0.572], ["Mg", 0.7352, 0.2666, 0.8705], ["O", 0.0619, 0.2272, 0.8471], ["Mg", 0.197, 0.8803, 0.6777], ["Ti", 0.5333, 0.2693, 0.8153], ["O", 0.9975, 0.9814, 0.5033], ["O", 0.3345, 0.7448, 0.5017], ["O", 0.7769, 0.4099, 0.756], ["O", 0.2273, 0.4018, 0.8803], ["O", 0.6949, 0.7089, 0.7738], ["Mg", 0.022, 0.1449, 0.7957], ["O", 0.6666, 0.6078, 0.4656], ["O", 0.4937, 0.491, 0.4975], ["Ti", 0.4661, 0.4758, 0.7672], ["Mg", 0.4222, 0.7796, 0.6611], ["Mg", 0.6484, 0.9183, 0.6891], ["O", 0.9237, 0.4986, 0.4923], ["O", 0.3971, 0.1214, 0.7223], ["Mg", 0.9538, 0.6256, 0.6778], ["O", 0.4476, 0.4778, 0.8893], ["O", 0.6399, 0.7528, 0.6974], ["N", 0.1355, 0.0848, 0.979], ["O", 0.4089, 0.8488, 0.5794], ["O", 0.3946, 0.4632, 0.6557], ["Mg", 0.5426, 0.3495, 0.909], ["O", 0.7378, 0.6395, 0.5978], ["Mg", 0.1388, 0.6965, 0.6289], ["O", 0.1954, 0.449, 0.952], ["Ti", 0.6634, 0.716, 0.9109], ["O", 0.907, 0.8851, 0.6165], ["Mg", 0.9259, 0.9815, 0.7416], ["N", 0.1971, 0.6252, 0.7456], ["Mg", 0.5096, 0.2506, 0.5878], ["N", 0.2841, 0.8985, 0.7288], ["Mg", 0.0916, 0.3939, 0.8452], ["Ti", 0.78, 0.7436, 0.7255], ["O", 0.8411, 0.9615, 0.9556], ["O", 0.4984, 0.7626, 0.9374], ["Mg", 0.8796, 0.7238, 0.6031], ["Mg", 0.6992, 0.5363, 0.7784], ["O", 0.9582, 0.0114, 0.686], ["Mg", 0.3541, 0.4122, 0.8415], ["O", 0.0362, 0.4518, 0.5584], ["Mg", 0.2279, 0.6693, 0.5382], ["Ti", 0.7216, 0.4859, 0.5978], ["O", 0.512, 0.98, 0.5052], ["O", 0.6277, 0.1307, 0.4713], ["Mg", 0.3486, 0.0821, 0.6626], ["O", 0.7343, 0.5008, 0.5401], ["Mg", 0.4372, 0.1428, 0.8736], ["N", 0.1979, 0.995, 0.6305], ["O", 0.2099, 0.466, 0.8087], ["O", 0.3402, 0.5569, 0.5552], ["Mg", 0.1549, 0.4534, 0.753], ["O", 0.646, 0.0753, 0.9672], ["Mg", 0.8709, 0.4094, 0.8155], ["Mg", 0.6446, 0.9004, 0.7709], ["N", 0.3981, 0.6036, 0.7867], ["Mg", 0.194, 0.9519, 0.7786], ["O", 0.4844, 0.2838, 0.5323], ["N", 0.272, 0.1456, 0.8988], ["O", 0.8197, 0.2686, 0.6969], ["O", 0.7263, 0.3365, 0.4923], ["Mg", 0.9214, 0.8555, 0.6743], ["N", 0.5445, 0.4287, 0.8106], ["O", 0.1652, 0.7715, 0.5764], ["N", 0.1153, 0.1389, 0.4763], ["Mg", 0.7575, 0.7142, 0.8324], ["O", 0.0855, 0.6089, 0.9057], ["O", 0.3955, 0.678, 0.7048], ["Mg", 0.4478, 0.6318, 0.5203], ["Mg", 0.3815, 0.3259, 0.693], ["Ti", 0.2364, 0.6186, 0.7985], ["O", 0.5499, 0.3063, 0.688], ["O", 0.2812, 0.7851, 0.8004], ["N", 0.5935, 0.6788, 0.8633], ["Ti", 0.2229, 0.5483, 0.8997], ["O", 0.584, 0.5231, 0.7355], ["Mg", 0.993, 0.2218, 0.5875], ["O", 0.2597, 0.9668, 0.5463], ["O", 0.2746, 0.7831, 0.6409], ["Mg", 0.9981, 0.9814, 0.9595], ["Ti", 0.1852, 0.3555, 0.6505], ["Mg", 0.9584, 0.5889, 0.7821], ["O", 0.0461, 0.3173, 0.6323], ["Ti", 0.2108, 0.0384, 0.9256], ["O", 0.5716, 0.7133, 0.5411], ["Mg", 0.9126, 0.4008, 0.7266], ["Mg", 0.4317, 0.6416, 0.9029], ["O", 0.9117, 0.7967, 0.8557], ["O", 0.5898, 0.4005, 0.5917], ["O", 0.4247, 0.1332, 0.6133], ["Mg", 0.1554, 0.7451, 0.9343], ["O", 0.8806, 0.4971, 0.9563], ["O", 0.0402, 0.8885, 0.7686], ["O", 0.1331, 0.1822, 0.566], ["Ti", 0.3429, 0.7655, 0.7479], ["Mg", 0.5567, 0.0326, 0.6166], ["Ti", 0.2526, 0.8848, 0.5948], ["O", 0.6849, 0.9548, 0.8224], ["O", 0.8188, 0.258, 0.8221], ["O", 0.62, 0.218, 0.773], ["O", 0.2433, 0.8744, 0.9097], ["O", 0.3456, 0.0029, 0.9607], ["Mg", 0.2659, 0.1749, 0.6005], ["Mg", 0.4101, 0.8926, 0.9208], ["Mg", 0.1579, 0.3435, 0.5494], ["O", 0.2437, 0.3375, 0.5013], ["O", 0.8234, 0.1343, 0.8907], ["N", 0.066, 0.6853, 0.8139], ["Mg", 0.8896, 0.3971, 0.5389], ["Mg", 0.3751, 0.3971, 0.5216], ["N", 0.2814, 0.658, 0.8653], ["Ti", 0.9686, 0.1232, 0.8746], ["O", 0.895, 0.7197, 0.5451], ["O", 0.8414, 0.3984, 0.6], ["O", 0.7482, 0.8151, 0.4976], ["Mg", 0.1459, 0.0602, 0.5288], ["N", 0.2765, 0.3519, 0.5947], ["Mg", 0.7951, 0.0741, 0.8172], ["O", 0.5321, 0.7015, 0.629], ["O", 0.0665, 0.7801, 0.6815], ["O", 0.3796, 0.3583, 0.7498], ["Mg", 0.4739, 0.7295, 0.818]]}, "structure_after_r2scan": {"lattice_angstrom": [[12.272, 0.0, 0.0], [0.0, 12.272, 0.0], [0.0, 0.0, 34.183]], "sites_fractional": [["Ga", 0.0406, 0.0007, 0.4496], ["Ga", 0.1954, 0.2334, 0.4541], ["Ga", 0.0229, 0.5308, 0.4512], ["Ga", 0.2219, 0.7004, 0.4565], ["Ga", 0.522, 0.0128, 0.4488], ["Ga", 0.7073, 0.2282, 0.449], ["Ga", 0.5238, 0.515, 0.4468], ["Ga", 0.7171, 0.7294, 0.4464], ["Sb", 0.1137, 0.3773, 0.4047], ["Sb", 0.3655, 0.1291, 0.4115], ["Sb", 0.1399, 0.86, 0.4064], ["Sb", 0.3696, 0.6174, 0.4062], ["Sb", 0.6186, 0.3696, 0.3996], ["Sb", 0.8726, 0.1188, 0.4088], ["Sb", 0.6153, 0.8705, 0.402], ["Sb", 0.8787, 0.636, 0.4044], ["Ga", 0.9917, 0.2477, 0.3607], ["Ga", 0.2548, 0.0006, 0.3616], ["Ga", 0.0027, 0.7548, 0.3588], ["Ga", 0.2464, 0.4927, 0.3597], ["Ga", 0.4877, 0.2404, 0.3593], ["Ga", 0.7496, 0.9991, 0.3604], ["Ga", 0.4898, 0.7444, 0.3587], ["Ga", 0.7551, 0.5027, 0.3599], ["Sb", 0.125, 0.125, 0.3141], ["Sb", 0.375, 0.375, 0.3141], ["Sb", 0.125, 0.625, 0.3141], ["Sb", 0.375, 0.875, 0.3141], ["Sb", 0.625, 0.125, 0.3141], ["Sb", 0.875, 0.375, 0.3141], ["Sb", 0.625, 0.625, 0.3141], ["Sb", 0.875, 0.875, 0.3141], ["Ga", 0.0, 0.0, 0.2693], ["Ga", 0.25, 0.25, 0.2693], ["Ga", 0.0, 0.5, 0.2693], ["Ga", 0.25, 0.75, 0.2693], ["Ga", 0.5, 0.0, 0.2693], ["Ga", 0.75, 0.25, 0.2693], ["Ga", 0.5, 0.5, 0.2693], ["Ga", 0.75, 0.75, 0.2693], ["Sb", 0.125, 0.375, 0.2244], ["Sb", 0.375, 0.125, 0.2244], ["Sb", 0.125, 0.875, 0.2244], ["Sb", 0.375, 0.625, 0.2244], ["Sb", 0.625, 0.375, 0.2244], ["Sb", 0.875, 0.125, 0.2244], ["Sb", 0.625, 0.875, 0.2244], ["Sb", 0.875, 0.625, 0.2244], ["Ga", 0.0, 0.25, 0.1795], ["Ga", 0.25, 0.0, 0.1795], ["Ga", 0.0, 0.75, 0.1795], ["Ga", 0.25, 0.5, 0.1795], ["Ga", 0.5, 0.25, 0.1795], ["Ga", 0.75, 0.0, 0.1795], ["Ga", 0.5, 0.75, 0.1795], ["Ga", 0.75, 0.5, 0.1795], ["Sb", 0.125, 0.125, 0.1346], ["Sb", 0.375, 0.375, 0.1346], ["Sb", 0.125, 0.625, 0.1346], ["Sb", 0.375, 0.875, 0.1346], ["Sb", 0.625, 0.125, 0.1346], ["Sb", 0.875, 0.375, 0.1346], ["Sb", 0.625, 0.625, 0.1346], ["Sb", 0.875, 0.875, 0.1346], ["Ga", 0.0007, 0.9987, 0.09], ["Ga", 0.2491, 0.2528, 0.0914], ["Ga", 0.0035, 0.4916, 0.0882], ["Ga", 0.2634, 0.74, 0.0896], ["Ga", 0.5058, 0.9935, 0.0889], ["Ga", 0.7468, 0.2567, 0.0868], ["Ga", 0.5052, 0.4954, 0.0861], ["Ga", 0.7477, 0.7525, 0.0893], ["Sb", 0.1415, 0.3784, 0.0415], ["Sb", 0.3884, 0.1385, 0.049], ["Sb", 0.1442, 0.8784, 0.0498], ["Sb", 0.3876, 0.6245, 0.0373], ["Sb", 0.641, 0.3926, 0.0356], ["Sb", 0.8763, 0.1243, 0.043], ["Sb", 0.6216, 0.8643, 0.0398], ["Sb", 0.8782, 0.63, 0.046], ["Ga", 0.062, 0.1964, 0.01], ["Ga", 0.2532, 0.0239, 0.0072], ["Ga", 0.0245, 0.7463, 0.0082], ["Ga", 0.2401, 0.5491, 0.9867], ["Ga", 0.4823, 0.284, 0.999], ["Ga", 0.7353, 0.0075, 0.9993], ["Ga", 0.5422, 0.7129, 0.9852], ["Ga", 0.7639, 0.5528, 0.986], ["Mg", 0.6609, 0.6453, 0.6507], ["Ti", 0.3025, 0.4743, 0.6023], ["O", 0.0368, 0.0437, 0.9106], ["Ti", 0.265, 0.8051, 0.8551], ["O", 0.8903, 0.6253, 0.7366], ["Mg", 0.2057, 0.1669, 0.8396], ["Mg", 0.9461, 0.1323, 0.4962], ["O", 0.6811, 0.4058, 0.8916], ["O", 0.6088, 0.8871, 0.5863], ["O", 0.4119, 0.8405, 0.8598], ["Mg", 0.8072, 0.1015, 0.667], ["O", 0.9322, 0.0177, 0.8359], ["O", 0.943, 0.4645, 0.8633], ["O", 0.6737, 0.4772, 0.6513], ["N", 0.1126, 0.6223, 0.4842], ["Mg", 0.5954, 0.3806, 0.5254], ["N", 0.4436, 0.927, 0.6674], ["Mg", 0.5295, 0.1619, 0.7194], ["Mg", 0.8722, 0.3365, 0.6504], ["Ti", 0.7811, 0.9634, 0.6022], ["Mg", 0.5279, 0.4154, 0.6437], ["N", 0.3608, 0.2224, 0.8214], ["N", 0.6604, 0.6401, 0.9603], ["Mg", 0.2679, 0.306, 0.9288], ["Ti", 0.4199, 0.9533, 0.7196], ["Mg", 0.7098, 0.0231, 0.9213], ["Mg", 0.5201, 0.6644, 0.7336], ["O", 0.773, 0.5278, 0.8166], ["O", 0.9812, 0.4289, 0.7803], ["Mg", 0.5443, 0.1204, 0.5192], ["Mg", 0.7662, 0.139, 0.5594], ["Mg", 0.0018, 0.9951, 0.6332], ["O", 0.6914, 0.8617, 0.9032], ["O", 0.3006, 0.6058, 0.939], ["Mg", 0.6358, 0.8931, 0.5259], ["O", 0.7724, 0.9695, 0.5463], ["Mg", 0.0281, 0.5201, 0.9546], ["Mg", 0.7552, 0.4776, 0.4764], ["Mg", 0.9598, 0.6513, 0.8691], ["O", 0.8602, 0.106, 0.7665], ["Mg", 0.2723, 0.5498, 0.6893], ["Mg", 0.0354, 0.7371, 0.7496], ["Mg", 0.8593, 0.8285, 0.9223], ["O", 0.6885, 0.9973, 0.6468], ["O", 0.1515, 0.8959, 0.8335], ["Ti", 0.5169, 0.7701, 0.5853], ["O", 0.8078, 0.6978, 0.6695], ["O", 0.5695, 0.0032, 0.7275], ["N", 0.1655, 0.4933, 0.6305], ["Mg", 0.667, 0.3639, 0.699], ["O", 0.7969, 0.6646, 0.8902], ["Mg", 0.0001, 0.4655, 0.6047], ["O", 0.9754, 0.6135, 0.6213], ["N", 0.4628, 0.8203, 0.7578], ["O", 0.1125, 0.6406, 0.9835], ["Mg", 0.3643, 0.8807, 0.5221], ["O", 0.1653, 0.1127, 0.785], ["Mg", 0.4778, 0.0913, 0.9524], ["O", 0.8894, 0.2216, 0.5372], ["N", 0.7727, 0.8616, 0.7304], ["O", 0.2289, 0.2581, 0.6567], ["O", 0.998, 0.8216, 0.9609], ["O", 0.4935, 0.0113, 0.9021], ["Mg", 0.58, 0.492, 0.8554], ["Mg", 0.3033, 0.1942, 0.7638], ["Mg", 0.871, 0.856, 0.5185], ["O", 0.9656, 0.4423, 0.6811], ["N", 0.8681, 0.0881, 0.6079], ["O", 0.1825, 0.4211, 0.7086], ["Mg", 0.7553, 0.2312, 0.7643], ["Ti", 0.0043, 0.8526, 0.8287], ["N", 0.4311, 0.2637, 0.9494], ["Mg", 0.9821, 0.5914, 0.5249], ["Mg", 0.5683, 0.9146, 0.864], ["Mg", 0.7171, 0.6587, 0.5345], ["Mg", 0.8128, 0.494, 0.8991], ["N", 0.5592, 0.2227, 0.8641], ["O", 0.6093, 0.1253, 0.5726], ["Mg", 0.7167, 0.2562, 0.8713], ["O", 0.0413, 0.2158, 0.8464], ["Mg", 0.1654, 0.8495, 0.6788], ["Ti", 0.5171, 0.2525, 0.8133], ["O", 0.9664, 0.9704, 0.4969], ["O", 0.3191, 0.736, 0.499], ["O", 0.7569, 0.3857, 0.7478], ["O", 0.2128, 0.3952, 0.8814], ["O", 0.6663, 0.6729, 0.7712], ["Mg", 0.0036, 0.1209, 0.7938], ["O", 0.6521, 0.5948, 0.4617], ["O", 0.476, 0.4795, 0.4978], ["Ti", 0.45, 0.4523, 0.7631], ["Mg", 0.3971, 0.7625, 0.6585], ["Mg", 0.6233, 0.8987, 0.6863], ["O", 0.9088, 0.4884, 0.4861], ["O", 0.3701, 0.1089, 0.7171], ["Mg", 0.9438, 0.6123, 0.679], ["O", 0.4396, 0.4651, 0.8845], ["O", 0.6169, 0.7336, 0.6961], ["N", 0.1278, 0.086, 0.9796], ["O", 0.3835, 0.8321, 0.5792], ["O", 0.379, 0.4584, 0.652], ["Mg", 0.5281, 0.3428, 0.9081], ["O", 0.7184, 0.6294, 0.5953], ["Mg", 0.1227, 0.6674, 0.6229], ["O", 0.1761, 0.4408, 0.9532], ["Ti", 0.6546, 0.7134, 0.9077], ["O", 0.8833, 0.8619, 0.6167], ["Mg", 0.8965, 0.9717, 0.7395], ["N", 0.1811, 0.6342, 0.754], ["Mg", 0.4886, 0.2408, 0.5836], ["N", 0.2611, 0.8878, 0.7273], ["Mg", 0.0786, 0.3914, 0.8446], ["Ti", 0.7529, 0.7188, 0.7252], ["O", 0.8277, 0.9641, 0.9569], ["O", 0.4893, 0.7558, 0.9354], ["Mg", 0.8655, 0.7052, 0.6006], ["Mg", 0.6702, 0.4983, 0.7732], ["O", 0.9248, 0.9953, 0.6838], ["Mg", 0.3396, 0.3941, 0.8424], ["O", 0.0262, 0.4438, 0.5498], ["Mg", 0.2084, 0.6681, 0.5351], ["Ti", 0.7083, 0.4764, 0.5944], ["O", 0.4975, 0.9649, 0.5027], ["O", 0.6241, 0.1139, 0.4688], ["Mg", 0.3163, 0.0553, 0.657], ["O", 0.7214, 0.4907, 0.5364], ["Mg", 0.4199, 0.1355, 0.8736], ["N", 0.1696, 0.9667, 0.6314], ["O", 0.2043, 0.4572, 0.8097], ["O", 0.3209, 0.5788, 0.5619], ["Mg", 0.1285, 0.4701, 0.7582], ["O", 0.6319, 0.0752, 0.9683], ["Mg", 0.8571, 0.39, 0.8203], ["Mg", 0.6236, 0.903, 0.7681], ["N", 0.3981, 0.589, 0.7839], ["Mg", 0.1727, 0.951, 0.7751], ["O", 0.4864, 0.2618, 0.5259], ["N", 0.2559, 0.1402, 0.8979], ["O", 0.7827, 0.2505, 0.6848], ["O", 0.7198, 0.325, 0.4903], ["Mg", 0.8907, 0.8373, 0.6757], ["N", 0.5338, 0.409, 0.8057], ["O", 0.1357, 0.7567, 0.5744], ["N", 0.1052, 0.1241, 0.4738], ["Mg", 0.7172, 0.6733, 0.8279], ["O", 0.0761, 0.6086, 0.9074], ["O", 0.373, 0.6677, 0.704], ["Mg", 0.428, 0.6208, 0.5209], ["Mg", 0.3613, 0.3136, 0.6859], ["Ti", 0.2539, 0.6059, 0.8013], ["O", 0.5278, 0.2891, 0.681], ["O", 0.288, 0.7685, 0.8026], ["N", 0.5762, 0.6671, 0.8624], ["Ti", 0.2121, 0.5425, 0.9006], ["O", 0.5577, 0.4987, 0.7295], ["Mg", 0.9812, 0.2022, 0.5858], ["O", 0.2377, 0.9493, 0.5456], ["O", 0.2458, 0.7559, 0.6408], ["Mg", 0.9859, 0.9856, 0.9634], ["Ti", 0.1242, 0.3726, 0.6616], ["Mg", 0.9128, 0.5785, 0.7904], ["O", 0.0166, 0.3062, 0.6272], ["Ti", 0.1985, 0.0357, 0.9263], ["O", 0.5535, 0.7097, 0.5379], ["Mg", 0.9, 0.4184, 0.7307], ["Mg", 0.4271, 0.6279, 0.9004], ["O", 0.9676, 0.818, 0.8804], ["O", 0.5788, 0.389, 0.5878], ["O", 0.3986, 0.1294, 0.6136], ["Mg", 0.1215, 0.7544, 0.9312], ["O", 0.8715, 0.5009, 0.953], ["O", 0.0171, 0.9058, 0.7705], ["O", 0.1275, 0.1856, 0.5643], ["Ti", 0.3193, 0.7585, 0.7463], ["Mg", 0.537, 0.024, 0.6157], ["Ti", 0.2247, 0.8677, 0.5938], ["O", 0.6633, 0.9526, 0.8203], ["O", 0.7952, 0.2445, 0.8221], ["O", 0.5976, 0.1991, 0.7698], ["O", 0.2283, 0.8695, 0.9093], ["O", 0.333, 0.9984, 0.9603], ["Mg", 0.2533, 0.2074, 0.6016], ["Mg", 0.3971, 0.8857, 0.921], ["Mg", 0.1505, 0.339, 0.5425], ["O", 0.2337, 0.3231, 0.494], ["O", 0.8092, 0.128, 0.8914], ["N", 0.9828, 0.7117, 0.8124], ["Mg", 0.8765, 0.3825, 0.5335], ["Mg", 0.3686, 0.3613, 0.5177], ["N", 0.2637, 0.6495, 0.8641], ["Ti", 0.9528, 0.114, 0.8752], ["O", 0.8793, 0.7047, 0.5425], ["O", 0.8362, 0.4017, 0.5973], ["O", 0.7311, 0.7948, 0.4949], ["Mg", 0.1525, 0.0675, 0.5277], ["N", 0.3053, 0.3485, 0.5752], ["Mg", 0.7765, 0.0673, 0.8176], ["O", 0.5125, 0.6861, 0.6277], ["O", 0.0316, 0.7607, 0.6894], ["O", 0.3669, 0.3376, 0.7436], ["Mg", 0.4594, 0.731, 0.8145]]}, "definitions": "The barrier for holes is the channel's valence edge less the insulator's, and that for electrons is the insulator's conduction edge less the channel's. By our own rule, the glass's valence edge passes over one filled level for every 20 anions, which in oxides usually puts it 0.2 to 0.7 eV under the highest, and with nitrogen can put it further. Its conduction edge passes over up to as many empty levels that are spread over fewer than ten atoms.", "run_times": ["r²SCAN and HSE06 on the channel's crystal in our DFT code (8 atoms): 64 s on 16 vCPUs (AMD EPYC).", "melt, quench and vibrations of the glass with PET-MAD, 6 runs (126 atoms): 1,205 to 3,466 s each on 4 vCPUs (AMD EPYC, Intel Xeon).", "r²SCAN relaxation of the glass in our DFT code, 6 runs (126 atoms): 212 to 1,013 s each on 16 vCPUs (AMD EPYC, Intel Xeon).", "levels of the glass in our DFT code, once with HSE06 and twice with dielectric-dependent PBE0, 6 runs (126 atoms): 487 to 698 s each on 16 vCPUs (AMD EPYC, Intel Xeon).", "melt and quench of the insulator on the channel with PET-MAD, 10 runs (289 atoms): 868 to 2,065 s each on 16 vCPUs (AMD EPYC, Intel Xeon).", "r²SCAN relaxation of the stack in our DFT code, 10 runs (289 atoms): 389 to 1,651 s each on 16 vCPUs (AMD EPYC, Intel Xeon)."]}